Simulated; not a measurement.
{"formula": "MnPtZn4", "space_group": "P2_1/m", "property": "magnetic ground state among collinear orders", "method": {"name": "r²SCAN", "program": "dft", "known_error": "On metals of V to Ni other than oxides and halides in our tests, it told rightly whether a magnet has a net moment or is an antiferromagnet in 82 of 96, made strong magnets' net moments 14% too large on average, and gave moments to 13 of 22 that have no magnetic order. Its competing phases and elements may have used any of our builds. Put on one zero, their energies agreed within 0.13 meV per atom in nine of ten, but about one magnetic run in fifty ended in another state."}, "notes": ["The moments are spins alone, and a site's is that within a sphere whose radius is about 0.4 of its atom's shortest bond.", "The values with spin–orbit coupling rest on a further run, with no atom moved and the spins started along c. All the others leave it out.", "Plain r²SCAN's moments in the antiferromagnetic metals that we tested were about right where the measured ones are large, but 1 to 2 μB too high where those are about 2 μB or less. Plain r²SCAN also gives moments, small or large, to many metals that have no magnetic order."], "caution": "Some of these results are doubtful; see the notes after them.", "values": {"magnetic_order": "antiferromagnetic", "kind_of_order_is_decided_in_this_method": true, "net_moment_μB_per_formula_unit": 0.0, "site_moments_μB": {"Mn": [3.86, -3.86]}, "with_spin_orbit": {"sizes_of_spin_moments_μB": {"Mn": 3.86}}, "without_it_on_the_same_k_points": {"sizes_of_spin_moments_μB": {"Mn": 3.87}}, "list_of_orders": [{"order": "the ground state's order (spins opposed in none of the Mn–Mn pairs at 4.15 Å and half at 5.15 Å)", "energy_meV_per_magnetic_atom": -64}, {"order": "spins opposed in all of the Mn–Mn pairs at 4.15 Å and half at 5.15 Å", "energy_meV_per_magnetic_atom": -33}, {"order": "spins opposed in none of the Mn–Mn pairs at 4.15 Å and all at 5.15 Å", "energy_meV_per_magnetic_atom": -24}, {"order": "parallel spins", "energy_meV_per_magnetic_atom": 0}]}, "structure": {"cell": {"a": 5.33, "b": 4.258, "c": 7.882, "beta": 109.85}, "sites": [["Mn", "2e", 0.1221, 0.25, 0.2416], ["Pt", "2e", 0.6278, 0.25, 0.2554], ["Zn", "2e", 0.0357, 0.25, 0.5839], ["Zn", "2e", 0.2062, 0.25, 0.9153], ["Zn", "2e", 0.5396, 0.25, 0.5845], ["Zn", "2e", 0.6985, 0.25, 0.9169]], "relaxed_in": "r²SCAN", "starting_structure": "a calculated one from the Alexandria database"}, "ground_state": {"method": "r²SCAN", "program": "dft", "energy_above_hull_meV_per_atom": 38}, "notes_on_the_results": {"notes": ["By their coarse meshes of k-points, the list's energies can be several meV off.", "The crystal's structure is within 0.1 Å of space group Cmcm.", "Started from a learned potential's guess instead, DFT relaxes the crystal into another form, with space group P2_1/m and 14.05 Å³ per atom, which is 19 meV per atom lower, and which the energy above the hull doesn't count. That form is antiferromagnetic, with moments of up to 3.82 μB within atomic spheres.", "Spins are parallel out to 4.26 Å, and opposed in all of the Mn–Mn pairs at 5.12 Å and in none at 5.14 Å. The spins form (100) layers 1.2 to 3.8 Å apart, two up and two down.", "This is the lowest state found from ten collinear starts. The list's distances and energies, per Mn, are from rougher runs with fewer k-points, on the structure relaxed from parallel spins. With the two compared states relaxed and with the full k-points, this state lies 70 meV per Mn below parallel spins. The list leaves out further states, from +1.9 up."]}}